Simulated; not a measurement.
{"formula": "La5Pb3P", "space_group": "P6_3/mcm", "property": "relaxed structure and formation energy", "method": {"name": "r²SCAN", "program": "our DFT code", "known_error": "On alloys and other crystals with few anions or none in our tests, it missed measured formation enthalpies by 0.05 eV per atom and volumes by 1.5% on average. Its competing phases and elements may have used one too. Put on one zero, their energies agreed within 0.13 meV per atom in nine of ten, but about one magnetic run in fifty ended in another state."}, "notes": ["A learned potential took the relaxation's first steps, and DFT finished it. No distortion of lower symmetry was looked for, except any that an order of spins or orbitals brings, so the crystal may be unstable against one.", "The values with spin–orbit coupling rest on a further run, with no atom moved. All the others leave it out. In our tests on six compounds, our DFT code and VASP differed by 0.01 eV per atom on average in the coupling's effect on the formation energy.", "The hull is built from a list of measured and predicted phases of these elements, in the same method. Most of those were relaxed by a learned potential and then loosely by DFT, which in a few left the potential's cell as it was.", "Without spin–orbit coupling, which lowers free atoms of Tl, Pb, Bi and Po, the cohesive energy is too high.", "A label such as La1 counts that element's sites, in the structure's order.", "The formation energy is relative to double hcp La, fcc Pb and black P (measured enthalpies usually start from red P or else from white P, which lies higher).", "Our list of phases has no other structure of this formula, so none was compared."], "caution": "Some of these results are doubtful; see the notes after them.", "values": {"formation_energy_eV_per_atom": -1.071, "energy_above_hull_meV_per_atom": 0, "cohesive_energy_eV_per_atom": 4.57, "band_gap_eV": 0.0, "states_at_fermi_level_per_eV_per_atom": 0.16, "unenhanced_sommerfeld_coefficient_mJ_per_K2_per_mol_of_atoms": 0.37, "density_g_per_cm3": 7.55, "volume_Å3_per_atom": 32.94, "magnetic_order": "none", "formation_energy_with_spin_orbit_eV_per_atom": -1.092, "band_gap_with_spin_orbit_eV": 0.0, "states_at_fermi_level_with_spin_orbit_per_eV_per_atom": 0.19, "dimensions_of_bonding": 3, "is_polar": false, "nearest_neighbours_Å": {"La–P": 2.93, "La–Pb": 3.38}, "neighbours": {"La1": "6 Pb at 3.47 Å and 8 La (2 at 3.68 and 6 at 4.19 Å)", "La2": "2 P at 2.93 Å (78° apart), 5 Pb (2 at 3.38, 1 at 3.48 and 2 at 4.01 Å) and 6 La (2 at 3.96 and 4 at 4.19 Å)", "Pb": "9 La (7 at 3.38 to 3.48 and 2 at 4.01 Å)", "P": "6 La at 2.93 Å [PLa₆ octahedron, angles 85 to 95°]"}, "lowest_mixture_of_other_formulas": [{"formula": "La4Pb3", "space_group": "I-43d", "share_of_atoms": 0.778, "formation_energy_eV_per_atom": -0.848, "structure_is_from": "the Materials Project"}, {"formula": "LaP", "space_group": "Fm-3m", "share_of_atoms": 0.222, "formation_energy_eV_per_atom": -1.823, "structure_is_from": "the Materials Project"}], "energy_above_that_mixture_meV_per_atom": -6}, "structure": {"cell": {"a": 9.646, "c": 7.359}, "sites": [["La", "4d", "1/3", "2/3", 0], ["La", "6g", 0.2368, 0, 0.25], ["Pb", "6g", 0.5979, 0, 0.25], ["P", "2b", 0, 0, 0]], "relaxed_in": "r²SCAN", "before_relaxation": {"source": "a calculated one from the Materials Project", "space_group": "P6_3/mcm", "cell": {"a": 9.661, "c": 7.321}, "sites": [["La", "4d", "1/3", "2/3", 0], ["La", "6g", 0.2362, 0, 0.25], ["Pb", "6g", 0.5981, 0, 0.25], ["P", "2b", 0, 0, 0]]}}, "notes_on_the_results": {"notes": ["The states at the Fermi level are averaged over about 0.1 eV. Its bands overlap so little that this average may be what gives it most of them, so they and the Sommerfeld coefficient are only rough.", "The relaxed crystal is itself among the listed phases, one from the Materials Project, and the Materials Project or the COD lists a sample in its space group.", "No lower state came from starting with parallel spins.", "It has no gap, as the valence and conduction bands overlap, by at least 0.06 eV.", "With spin–orbit coupling any gap is at most 0.02 eV.", "Its bands, in r²SCAN, touch or overlap only slightly, and that functional can close a real gap."]}, "run_times": {"relaxation_and_ground_state": ["Our DFT code, r²SCAN single point, 2 runs (18 atoms): 24 s (80 k-points, light settings) and 31 s (3×3×3 k-mesh, spin-polarised) on 4 vCPUs (AMD EPYC).", "Our DFT code, r²SCAN single point, 3 runs (18 atoms): from 12 s (80 k-points, spin-polarised, light settings) to 17 s (175 k-points) on 16 vCPUs (AMD EPYC), summing to 43 s.", "Our DFT code, r²SCAN relaxation (18 atoms, 80 k-points, 5 steps): 20 s on 16 vCPUs (AMD EPYC).", "Our DFT code, r²SCAN single point with band energies, 4 runs (18 atoms, 96 k-points): from 14 s (bands at 14 k-points) to 73 s (bands at 149 k-points) on 16 vCPUs (AMD EPYC), summing to 2.7 min.", "Our DFT code, r²SCAN single point with density of states (18 atoms, 36 k-points, 288-point k-mesh for the density of states): 19 s on 16 vCPUs (AMD EPYC).", "Our DFT code, r²SCAN+SOC single point with density of states (18 atoms, 36 k-points, 288-point k-mesh for the density of states): 6.4 min on 16 vCPUs (AMD EPYC).", "Our DFT code, r²SCAN+SOC single point with band energies (18 atoms, 36 k-points, bands at 11 k-points): 42 s on 16 vCPUs (AMD EPYC).", "Together these used 3.0 vCPU-hours."]}}